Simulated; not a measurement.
{"fragment": "CH3CCH", "formula": "C3H4", "face": "Al₃Ti(110)", "about": "Part of a network of reactions for the thermal atomic layer deposition of Al3Ti on itself. The slab was cut from the crystal at rev-vdW-DF2's lattice (a = 3.833, c = 8.610 Å), and is 8.1 Å thick, with its lowest 57% of atoms held and Al outermost. In rev-vdW-DF2 it had the lowest surface energy of 23 endings of 9 low-index faces that aren't polar, each in its smallest cell, at chemical potentials midway between those of the film's equilibria with its two neighbouring solids. In rev-vdW-DF2's tests of this slab with Cl, CO and an adatom, a finer k-mesh than the energies' moved an energy of adsorption by up to 0.03 eV (1.9%), a wider cell (where the site was the same) by 0.007 eV (0.5%), and more held layers by 0.07 eV (4.5%), where the percentages are of those energies' mean size.", "method": "Plane-wave PAW DFT. rev-vdW-DF2 made the structures and vibrations, from starts that learned potentials proposed, and r²SCAN+rVV10, optB88-vdW and RPBE are single points on those structures. optB88-vdW is close kin to rev-vdW-DF2, so their agreement shows little, and RPBE has no dispersion, so it binds large fragments too weakly. A star marks what is adsorbed. Each fragment is alone in its cell on a clean face, where a film that grows is crowded and rough. Energies are electronic, with no zero-point energy unless they say so. The slab is Al66Ti18, with its lowest 48 atoms held, in a cell of 1.40 nm² by 25 Å, with a dipole correction. Its k-mesh is 2×2 shifted for structures and 3×3 shifted for energies, which are extrapolated from a Gaussian smearing of 0.2 eV. Each energy had a search for lower electronic states. rev-vdW-DF2's also tested for a magnet, and the other methods have spin only where it found one. Free molecules and solids were relaxed in rev-vdW-DF2 too, in cells and meshes of their own, and each method has one cutoff for them and the slab. Atoms count as bonded within 1.22 times the sum of their covalent radii plus 0.1 Å, and hollows of different stacking aren't told apart. Wavenumbers are with the slab held still, so by the reduced mass the stretch of a bond to one of its atoms is too low, by up to about half where that atom is much the lighter.", "search": "The learned potential PET-MAD relaxed 112 starts, which were made by docking it at random sites. It then tried 64 changes to the lowest. Another learned potential relaxed 144 more starts. DFT relaxed 5 of the proposed structures.", "known_errors": ["Against 9 binding energies of H, O and small molecules on Ru, Rh and Ir, derived from measurements, the mean absolute error was 0.33 eV (29% of the mean size) in rev-vdW-DF2, 0.49 (43%) in r²SCAN+rVV10, 0.33 (29%) in optB88-vdW and 0.29 (25%) in RPBE. In rev-vdW-DF2, all of them were too strong. RPBE's error is mostly that of NH₃ and two alkanes, which it binds too weakly or not at all. In rev-vdW-DF2, 7 differences between them of over 0.2 eV (0.61 on average) were 25% off, and 100% had the right sign. So rev-vdW-DF2 missed our pass mark (0.2 eV and 25%, with differences under 50% off and 85% right in sign). Trends between faces are barely tested. No measured case had a halogen, a precursor or a large ligand, or was on Mo or a compound.", "A random 75 early fragments were searched again, about three times as hard and from another seed. In rev-vdW-DF2 that found a state over 0.1 eV lower (3% of a mean formation energy) in 6 of them, by at most 0.8 eV. The larger ones among them had had about 50 to 65 starts on PET-MAD, where later ones have 112."], "adsorption_energy_eV": {"reaction": "CH3CCH(g) → CH3CCH*", "rev-vdW-DF2": -2.07, "r²SCAN+rVV10": -2.17, "optB88-vdW": -2.03, "RPBE": -1.09, "range": "1.08 eV, 59% of their mean size (0.14 eV without RPBE)", "signs": "agree"}, "formation_energy_eV": {"reaction": "3 CH4(g) → CH3CCH* + 4 H2(g)", "rev-vdW-DF2": 2.76, "r²SCAN+rVV10": 3.14, "optB88-vdW": 2.74, "RPBE": 3.88, "range": "1.14 eV, 36% of their mean size (0.40 eV without RPBE)", "signs": "agree"}, "desorption": {"about": "Whole, by detailed balance with an ideal gas, assuming that every collision sticks with no barrier, on 15 sites a nm². It may react sooner. The adsorbate's atoms vibrate harmonically on a rigid slab, with imaginary modes and those under 50 cm⁻¹ raised to that, which understates the entropy of what is loosely bound.", "°C": [200, 300, 400], "rev-vdW-DF2_zero_point_change_on_adsorbing_eV": 0.04, "free_energy_of_adsorption_at_10_Pa_eV": {"rev-vdW-DF2": [-0.77, -0.5, -0.23], "r²SCAN+rVV10": [-0.86, -0.59, -0.32], "optB88-vdW": [-0.72, -0.45, -0.18], "RPBE": [0.22, 0.49, 0.76]}, "log10_rate_constant_per_s": {"rev-vdW-DF2": [-4.1, -0.3, 2.3], "r²SCAN+rVV10": [-5.0, -1.1, 1.6], "optB88-vdW": [-3.5, 0.1, 2.7], "RPBE": [6.5, 8.4, 9.7], "range": [11.5, 9.5, 8.1], "range_without_RPBE": [1.5, 1.2, 1.1]}}, "in_rev-vdW-DF2": {"bonded": "C to 2 Al and 1 Ti (×2)", "bonds_to_the_slab_Å": {"C1–Al(s)": [2.13, 2.16], "C1–Ti(s)": [2.2], "C3–Al(s)": [2.05, 2.06], "C3–Ti(s)": [2.38]}, "own_bonds_Å": {"C1–H2": 1.1, "C1–C3": 1.47, "C3–C4": 1.53, "C4–H5": 1.11, "C4–H6": 1.1, "C4–H7": 1.1}, "bader_charge_e": -2.4, "bader_charges_e": {"C1": -1.23, "H2": 0.03, "C3": -1.21, "C4": 0.02, "H5": -0.0, "H6": -0.01, "H7": 0.0}, "work_function_eV": {"clean": 4.3, "with_it": 4.05}, "d_band_centre_of_the_bonded_atoms_when_clean_eV": 1.23, "largest_move_of_a_slab_atom_Å": 0.45, "wavenumbers_cm-1": "130 162 171 260 318 381 409 545 752 874 984 1012 1114 1134 1346 1419 1425 2884 2926 2944 2967", "poses_and_their_eV_above_it_on_the_structures_mesh": [["C to 2 Al and 1 Ti (×2)", 0.0], ["C to 2 Al and 1 Ti (×2)", 0.21], ["C to 1 Al and 1 Ti; C to 1 Al", 0.28], ["C to 2 Al and 1 Ti (×2)", 0.52]], "structure_Å": "C1 0.00 0.00 0.46; H2 -0.61 -0.39 1.29; C3 1.20 0.73 0.88; C4 1.71 0.42 2.28; H5 1.99 -0.65 2.35; H6 2.59 1.01 2.58; H7 0.92 0.61 3.04; Ti(s) 1.38 -0.40 -1.21; Al(s) -1.35 -0.30 -1.16; Al(s) -0.14 2.14 0.20; Al(s) 2.68 1.78 -0.07"}, "run_times": ["a search for a fragment's poses with the learned potential PET-MAD (91 atoms): 392 s on 16 vCPUs (AMD EPYC).", "relaxations with a learned potential, and not DFT (91 atoms): 14 s on one shared H100.", "rev-vdW-DF2 relaxation of a slab, 6 runs (84 to 91 atoms): 22 to 531 s each on 16 vCPUs (AMD EPYC, Intel Xeon).", "rev-vdW-DF2 single point on a slab, with a search for lower electronic states, 3 runs (84 to 91 atoms): 16 to 228 s each on 16 vCPUs (AMD EPYC).", "r²SCAN+rVV10 single point on a slab, with a search for lower electronic states, 2 runs (84 to 91 atoms): 87 to 120 s each on 16 vCPUs (AMD EPYC).", "optB88-vdW single point on a slab, with a search for lower electronic states, 2 runs (84 to 91 atoms): 23 to 48 s each on 16 vCPUs (AMD EPYC).", "RPBE single point on a slab, with a search for lower electronic states, 2 runs (84 to 91 atoms): 21 to 113 s each on 16 vCPUs (AMD EPYC, Intel Xeon).", "rev-vdW-DF2 force constants of an adsorbate by finite differences in the DFT code, 2 runs (91 atoms): 274 to 329 s each on 16 vCPUs (AMD EPYC, Intel Xeon)."]}